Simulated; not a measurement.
{"film": "W", "face": "W(110)", "precursor": "WH2Cp2", "co_reactants": ["(CH3)2NNH2"], "abbreviations": {"CpH": "cyclopentadiene, C5H6", "Cp": "cyclopentadienyl, C5H5"}, "about": "A calculated cycle of thermal atomic layer deposition (ALD), in growth on one face of the film itself, so it says nothing of nucleation on another material. Its values are calculated, and use a measurement only where they say so. The precursor and the process may never have been tried, and volatility wasn't calculated. * marks an adsorbed species, (g) a gas and (s) a solid. Formulas show which atoms are joined, and no multiple bonds.", "caveat": "In rev-vdW-DF2's tests of this slab with Cl, CO and an adatom, a finer k-mesh than the energies' moved an energy of adsorption by up to 0.04 eV (2.1%), a wider cell (where the site was the same) by 0.010 eV (0.5%), and more held layers by 0.02 eV (0.8%), where the percentages are of those energies' mean size.", "series": ["Thermal ALD on W(110) with (CH3)2NNH2, in which the metal's precursor changes", "Thermal ALD on W(110) from WH2Cp2, in which the co-reactant changes", "Thermal ALD from WH2Cp2 and (CH3)2NNH2, in which the film or its face changes"], "conditions": "WH2Cp2 at 10 Pa for 2 s, then (CH3)2NNH2 at 100 Pa for 10 s, each followed by 5 s in vacuum.", "method": {"slab": "The slab was cut from the crystal at rev-vdW-DF2's lattice (a = 3.172 Å), and is 6.7 Å thick, with its lowest 50% of atoms held.", "dft": "Plane-wave PAW DFT in our DFT code. Each adsorbed fragment and each step was calculated alone on a slab about 11 to 14 Å wide. Learned potentials proposed poses and paths, and rev-vdW-DF2 gave the structures and the adsorbates' harmonic vibrations. r²SCAN+rVV10, optB88-vdW and RPBE are single points on those. optB88-vdW is close kin to rev-vdW-DF2, so their agreement shows little. RPBE has no dispersion, and can leave a molecule unbound on those structures, which acts as a false barrier to its landing, so its kinetics means little for bulky precursors.", "network": "The steps were listed by rule: the loss of each ligand, the scissions of small fragments, chosen transfers of H and of ligands, and the ways to volatile products. A step outside that list may be faster. A metal complex or silane that any of our cycles doses is taken only in the pose in which it lands, even where a step makes it on the face. Some have a form that is lower by 0.2 to about 2 eV, so such a step can be far too slow. A larger ligand breaks down only by the one or two routes that a rough search with the learned potential PET-MAD found easiest, and takes H in one order. That choice matters: for one Ru precursor, adding other cycles' carbon fragments cut the growth 7 to 600 times, and the precursor's own deposition thousands of times.", "rates": "Harmonic transition-state theory, on the adsorbates' own modes less a saddle's lowest, with those under 50 cm⁻¹ raised to that, and ideal gases with their full entropy. There's no tunnelling, and equivalent paths count once. Diffusion and a molecule's landing in its adsorbed state are assumed to have no barrier. An atom joins or leaves a solid, with no barrier, as a bare adatom. On a flat face a lone one usually lies well above the solid, so the last ligand may leave more easily at a real step or island. A metal atom can also do so with one of the face's O, as at a kink, and in a further run with one halogen. Either can give etching, which may or may not be real. Where DFT's layers of a compound film's own elements, or of Al or Zn, gather into islands, atoms also pass straight between those and the solids, which can speed etching as well as growth, though a step's values are a lone adatom's. Other atoms first have to leave theirs.", "simulation": "Our own mean-field rate equations, with 15 sites a nm² and nothing fitted to measurements, ran from the clean face for up to 100 cycles. Residues can go on building up for thousands, so even a growth that isn't marked as still changing may later fall, or stop. By-products never return, one with a metal, Si or B but no C or H leaves no faster than its vapour pressure in that functional allows (where it isn't also a reactant, and the calculated solids and 100 Pa of O2 can make it up; RPBE's is often many powers of ten above the others', and can give false etching), and the face keeps its structure. In a cycle, residues stay on top and block the face, and a solid that their chemical potentials favour is only noted. The precursor was also run by itself, on the steps that all its cycles on this face share, and once more with its metal's carbides, nitrides, oxides and phosphides free to grow and one atomic layer of the film within reach. Any carbon of its own can also become graphite, with no barrier, in a third such run, and in no other. In those three its own O, and its N except on a nitride, are crowded as its other fragments are. No other solid has a surface of its own, so the model can miss the growth of an oxide that ends a real window. The cycles ended sooner only where they repeated exactly, or were very slow to integrate. Any others are marked as still changing if their deposit varied by over 5% plus 0.005 atoms a nm² in the last 30, unless they swing. A swing's mean can depend on the time steps. Bare foreign adatoms that are under 1e-20 a site name no solid, unless the face also holds islands of them, or bare carbon chains.", "crowding": "A fragment's binding weakens as in DFT's layers of it, or of one with the same two or more atoms other than H, and steeply beyond the densest, which a small cell can make too sharp for a large ligand. Any other, and NH3, is raised by the layer's spreading pressure times its van der Waals footprint, and if it's volatile by at most its binding. Any attraction in DFT's layers is left out, unless single atoms gather into islands. A gas with a calculated vapour pressure counts as volatile above 1e-4 Pa, a sharp switch that can itself start or stop the growth. Only this cycle's own layers lend their curves, so another cycle on this face may crowd the same fragment differently. A molecule that may lie on top of the layer takes almost no room, so one that evaporates slowly can pile up past a layer. A metal complex's saddle is raised as its reactants are, and any other by the mean of its two sides. There are no hydrogen bonds between unlike species, so NH3 and H2O are hindered too much. In 5678 of our rev-vdW-DF2 calculations of a fragment or a saddle in a layer of another, made after this rule was chosen, the mean rise was 0.52 eV, and 0.80 eV by this rule, whose mean error was 0.50 eV (77% of the rises' mean size). 40% of those layers were of O, CO, Cl or F, and 75% on pure metals. A full layer can jam, since a step's products need their whole size in it, which can give a false lack of growth. Growth can be very sensitive to those sizes: making one residue 7% smaller cut one cycle's a hundredfold, and giving fragments that differ only in H their own sizes, in place of one, moved some onsets by over 200 K, in several functionals alike. The model also assumes that H crowds only H, that bare metal atoms crowd only each other, that a co-reactant's own O, N, halogen, Si, B, Al or Zn species crowd only each other (but for O beside a halide or oxide precursor), and that all the rest crowd each other. In DFT's layers those groups do crowd each other. The assumption stands in for a real layer's defects and for reactions on top of it, so the groups' amounts can add up to more than a real face holds. One further run has a single group. Where a layer was calculated in two cells, and its lone fragment binds more strongly in the wider one than in the narrower, that gain is left out, as is any smaller repulsion."}, "checks_against_measurements": ["This model missed our pass mark against published processes (70% of each outcome right, and temperatures within 50 K, better than guessing their median and 75% in order). So did an earlier version, whose cases guided its changes. It ran at its own doses, on flat faces, and is fitted to no case, but wasn't built blind to any. Growth counted, self-limited or not, at any temperature that the paper tried, unless one foreign solid stayed favoured. The figures are rev-vdW-DF2's. Its new cases are too few for a pass. Of 6 processes that grew the metal, it grew it in 3, but all of those are just old cases with one more dose. In 6 that grew an oxide or a nitride, it grew no metal, but nothing else either. For 7 precursors, its temperatures of decomposition were a mean 219 K from the published ones (42% of the absolute temperature; +162 K with its sign), or 120 K (23%; +40 K) if their carbon can become graphite, against 85 K for guessing their median. Many of the published ones are only upper bounds, and one is disputed. On the old cases, which are no test of the changes, it grew the metal in 19 of the 24 that did (RPBE in 4, and rev-vdW-DF2 in 2 if every adsorbate crowds every other), and wrongly in 3 of the 11 that didn't. It was off by 78 K (16%; +58 K) in 18 lowest reported temperatures of growth, against 47 K for guessing, and by 267 K (50%; +255 K) in 8 of decomposition, or 126 K (24%; +37 K) with graphite, against 86 K. Temperatures outside 50 to 650 °C count as those ends, and without graphite 9 of the 15 precursors didn't decompose below 650 °C. Most of the processes that grew the metal burn the ligands of Ru, Rh or Ir, and none confirms the model's growth from a chloride, or of a silicide or an aluminide.", "The model also missed our pass mark on published processes for Co, Cu, Ni, Pt, W and four nitrides, with no silicide or aluminide among them. They were listed beforehand, but the model was then changed after runs on closely related cycles, and a few weren't calculated. In rev-vdW-DF2 it grew the metal in 13 of 15 that did (7 if every adsorbate crowds every other, and 4 in RPBE), though two of those were only a Cu precursor's own decomposition. The count stayed at 13 until more of nitrogen's steps were added, which made it 14, but that came after these results had been seen, so the gain is no test. It grew the metal in just 2 of 12 more that had been set aside as poorer tests. It grew a conducting nitride in 2 of 10 that did, and only from 450 °C. Of 28 that gave an oxide, another nitride or nothing, it wrongly grew the conductor in 11 (4 with that crowding), and nothing in 14. With O₂ or O₃ as the only co-reactant, all 12 processes of Co, Cu, Ni and W really gave oxides, but it gave the metal in 7. It was off by a mean 122 K (23% of the absolute temperature; +89 K with its sign) in 11 lowest reported temperatures of growth, most of all on the nitrides, against 79 K for guessing their median. In 11 temperatures of decomposition, many only bounds and none on Cu or Ni, it was off by 264 K (51%; +264 K), or 135 K (26%; +84 K) with graphite, against 66 K. Those figures count as 650 °C the 2 that didn't grow below that, and the 7 that didn't decompose (1 with graphite).", "Against the tabulated enthalpies of 26 whole reactions of 12 precursors (halides, carbonyls and RuO₄), for each molecule of precursor, the mean absolute error was 1.57 eV (47% of the mean size) in rev-vdW-DF2, 1.59 (47%) in r²SCAN+rVV10, 1.94 (57%) in optB88-vdW and 1.76 (52%) in RPBE. Every one was too far uphill in every method, so the methods' spread doesn't show this error. VASP repeated three of them in all but RPBE, and was a further 0.05 to 0.36 eV uphill (2% to 13% of the error). In rev-vdW-DF2, 93 differences between them of over 0.3 eV (5.1 on average) were 15% off, and 95% had the right sign. So rev-vdW-DF2 missed our pass mark (0.5 eV and 15%). For 3 that burn two precursors' ligands, the mean absolute error was 5.53 eV (8.9% of the mean size) in rev-vdW-DF2, 4.46 (7.1%) in r²SCAN+rVV10, 5.67 (9.1%) in optB88-vdW and 4.88 (7.8%) in RPBE. So rev-vdW-DF2 missed our pass mark (the same).", "Against 15 barriers of small molecules on Ru, Rh, Ir and NiAl, derived from measurements (three are those of functionals that match molecular beams, one of them RPBE), the mean absolute error was 0.41 eV (46% of the mean size) in rev-vdW-DF2, 0.50 (55%) in r²SCAN+rVV10, 0.35 (39%) in optB88-vdW and 0.16 (18%) in RPBE. On average rev-vdW-DF2 put the 7 from the gas 0.56 eV (77%) too low, the 5 splittings on the surface 0.29 eV (31%) too low and the 3 recombinations 0.28 eV (22%) too high. In rev-vdW-DF2, 29 differences between them of over 0.2 eV (0.87 on average) were 58% off, and 86% had the right sign. So rev-vdW-DF2 missed our pass mark (0.2 eV and 25%, with differences under 50% off and 85% right in sign). RPBE met it. Trends between faces are barely tested. No measured case had a halogen, a precursor or a large ligand, or was on Mo or a silicide.", "Against 9 binding energies of H, O and small molecules on Ru, Rh and Ir, derived from measurements, the mean absolute error was 0.33 eV (29% of the mean size) in rev-vdW-DF2, 0.49 (43%) in r²SCAN+rVV10, 0.33 (29%) in optB88-vdW and 0.29 (25%) in RPBE. In rev-vdW-DF2, all of them were too strong. RPBE's error is mostly that of NH₃ and two alkanes, which it binds too weakly or not at all. In rev-vdW-DF2, 7 differences between them of over 0.2 eV (0.61 on average) were 25% off, and 100% had the right sign. So rev-vdW-DF2 missed our pass mark (0.2 eV and 25%, with differences under 50% off and 85% right in sign). Trends between faces are barely tested. No measured case had a halogen, a precursor or a large ligand, or was on Mo or a compound."], "this_network": {"fragments": 78, "steps": {"with a saddle": 121, "with no saddle on their lowest proposed path": 2, "with an estimated top": 2, "left out for want of a value": 2}, "layers": 13, "left_out": ["WH* + H* → W* + H2*", "WH2* + H* → WH* + H2*"]}, "how_steps_are_given": "Each functional's list is the reaction energy and the barrier (electronic, in eV), and log10 of the rate constant per second at 200, 300 and 400 °C. All are for the bare face, and count from reactants that lie apart, so crowding changes them. A rate is the constant times each reactant's coverage, and a landing's is for one site at its dose's pressure. The bonds and the prefactor are rev-vdW-DF2's, and the prefactor goes with the electronic barrier at 300 °C. The lists of fastest steps rank only scissions, chosen transfers and desorption, and not additions or most other reverse steps, which may be faster.", "cycle": {"simulation": "rev-vdW-DF2's at 400 °C", "outcome": "no growth of W, with solid C favoured", "route": "A closed route for one unit of film, which doesn't run at any useful rate. It's pieced together from the commonest steps in any of that simulation's cycles, with a preference for taking up a co-reactant and for ordinary by-products.", "net": {"reaction": "WH2Cp2(g) + 4/3 (CH3)2NNH2(g) → W(s) + 2 cyclo[CH2CH2CH2CHCH](g) + 4/3 CH3NCH2(g) + 2/3 N2(g)", "electronic energy, and free energy at 200, 300 and 400 °C with each gas at 1 bar, in eV": {"rev-vdW-DF2": [-1.81, -3.21, -3.5, -3.78], "r²SCAN+rVV10": [-1.78, -3.17, -3.46, -3.75], "optB88-vdW": [-1.95, -3.35, -3.64, -3.92], "RPBE": [-2.48, -3.88, -4.16, -4.45]}, "agreement": "The functionals agree on the sign at 300 °C, where they differ by up to 0.70 eV, or 19% of its mean size.", "by_other_methods": {"about": "Enthalpy at 298 K, partly from measurement. The gases and the solid's free atoms are in each method, in Gaussians, with rev-vdW-DF2's vibrations. The atoms condense by their elements' measured enthalpies of sublimation (CRC Handbook, 2000), and a compound forms from its elements in rev-vdW-DF2. It has no spin–orbit coupling, whose lowering of a heavy atom would put deposition further downhill. No rate or simulation uses it. Against the tabulated enthalpies of 12 reductions of gaseous halides and oxides by H₂, the mean absolute error was 0.46 eV (20% of the mean size) in ωB97M-V, 0.55 (23%) in ωB97M(2) and 0.35 (15%) in CCSD(T). So ωB97M-V missed our pass mark (0.5 eV and 15%). On the 26 reactions by which the slabs' methods were checked, the mean absolute error was 0.72 eV (21% of the mean size) in ωB97M-V, 0.85 (25%) in ωB97M(2) and 0.32 (9.4%) in CCSD(T). On the 3 that burn ligands, the mean absolute error was 1.68 eV (2.7% of the mean size) in ωB97M-V, 1.68 (2.7%) in ωB97M(2) and 0.32 (2.1%) in CCSD(T) (on the 1 that gave a value). No scored case had Rh or Ir.", "enthalpy_at_25_°C_eV": {"CCSD(T)": -2.15, "ωB97M-V": -2.3, "ωB97M(2)": -1.51}}}, "doses": [{"dose": "WH2Cp2", "sum": "WH2Cp2(g) + 4 CCHCC* → W(s) + 2 cyclo[CH2CH2CH2CHCH](g) + 8 C2*", "steps": [{"step": "WH2Cp2(g) → WH2Cp2*", "rev-vdW-DF2": [-5.02, 0.0, 3.7, 3.6, 3.6], "r²SCAN+rVV10": [-5.53, 0.0, 3.7, 3.6, 3.6], "optB88-vdW": [-4.8, 0.0, 3.7, 3.6, 3.6], "RPBE": [-2.82, 0.0, 3.7, 3.6, 3.6]}, {"step": "WH2Cp2* → WHCp2* + H*", "rev-vdW-DF2": [-0.16, 0.25, 11.5, 11.9, 12.2], "r²SCAN+rVV10": [-0.29, 0.2, 12.0, 12.3, 12.5], "optB88-vdW": [-0.1, 0.3, 11.0, 11.5, 11.8], "RPBE": [-0.23, 0.23, 11.7, 12.1, 12.3], "bonds_at_the_saddle": "W–H 2.35 Å", "log10_prefactor": 14.1}, {"step": "WHCp2* → WH(Cp)* + (Cp)*", "rev-vdW-DF2": [-0.29, 0.19, 10.3, 10.7, 11.0], "r²SCAN+rVV10": [-0.44, 0.22, 9.9, 10.4, 10.7], "optB88-vdW": [-0.32, 0.15, 10.7, 11.0, 11.3], "RPBE": [-0.48, 0.1, 11.2, 11.4, 11.6], "bonds_at_the_saddle": "W–C 2.86 Å", "log10_prefactor": 12.4}, {"step": "WH(Cp)* → W(Cp)* + H*", "rev-vdW-DF2": [0.22, 0.52, 8.1, 9.0, 9.7], "r²SCAN+rVV10": [0.15, 0.52, 8.1, 9.1, 9.7], "optB88-vdW": [0.21, 0.51, 8.2, 9.2, 9.8], "RPBE": [0.05, 0.42, 9.2, 9.9, 10.5], "bonds_at_the_saddle": "W–H 2.62 Å", "log10_prefactor": 13.6}, {"step": "W(Cp)* → W* + (Cp)*", "note": "Its lowest proposed path only rose, with no saddle, so the barrier is a lower bound for that path.", "rev-vdW-DF2": [-0.06, 0.13, 11.3, 11.3, 11.3], "r²SCAN+rVV10": [-0.09, 0.14, 11.2, 11.2, 11.2], "optB88-vdW": [0.12, 0.33, 9.1, 9.5, 9.8], "RPBE": [0.57, 0.87, 3.4, 4.8, 5.8], "log10_prefactor": 12.4}, {"step": "CCHCC* → CHC* + C2*", "times": "4", "rev-vdW-DF2": [-1.31, 0.26, 10.4, 10.8, 11.1], "r²SCAN+rVV10": [-1.62, 0.16, 11.5, 11.7, 11.9], "optB88-vdW": [-1.29, 0.31, 9.8, 10.4, 10.7], "RPBE": [-1.33, 0.33, 9.7, 10.2, 10.6], "bonds_at_the_saddle": "C–C 1.80 Å", "log10_prefactor": 13.1}, {"step": "CHC* → C2* + H*", "times": "4", "rev-vdW-DF2": [-0.15, 1.0, 3.8, 5.5, 6.7], "r²SCAN+rVV10": [-0.28, 1.04, 3.5, 5.2, 6.4], "optB88-vdW": [-0.13, 1.04, 3.5, 5.2, 6.4], "RPBE": [-0.12, 1.08, 3.0, 4.9, 6.1], "bonds_at_the_saddle": "C–H 1.61 Å", "log10_prefactor": 14.3}, {"step": "(Cp)* + H* → CpH*", "times": "2", "rev-vdW-DF2": [0.61, 0.86, 3.6, 5.3, 6.4], "r²SCAN+rVV10": [0.75, 1.0, 2.2, 4.0, 5.4], "optB88-vdW": [0.55, 0.86, 3.6, 5.3, 6.4], "RPBE": [0.56, 0.85, 3.8, 5.4, 6.5], "bonds_at_the_saddle": "C–H 1.48 Å", "log10_prefactor": 12.8}, {"step": "CpH* + H* → cyclo[CH2CH2CHCHCH]*", "times": "2", "rev-vdW-DF2": [0.63, 0.78, 4.6, 6.1, 7.2], "r²SCAN+rVV10": [0.71, 0.87, 3.6, 5.3, 6.5], "optB88-vdW": [0.6, 0.79, 4.5, 6.0, 7.1], "RPBE": [0.57, 0.78, 4.6, 6.1, 7.2], "bonds_at_the_saddle": "C–H 1.47 Å", "log10_prefactor": 12.9}, {"step": "cyclo[CH2CH2CHCHCH]* + H* → cyclo[CH2CH2CH2CHCH]*", "times": "2", "rev-vdW-DF2": [0.29, 0.65, 5.9, 7.1, 8.0], "r²SCAN+rVV10": [0.4, 0.73, 5.0, 6.4, 7.4], "optB88-vdW": [0.21, 0.67, 5.7, 6.9, 7.9], "RPBE": [0.11, 0.67, 5.7, 7.0, 7.9], "bonds_at_the_saddle": "C–H 1.53 Å", "log10_prefactor": 12.8}, {"step": "cyclo[CH2CH2CH2CHCH]* → cyclo[CH2CH2CH2CHCH](g)", "times": "2", "rev-vdW-DF2": [1.94, 1.94, -2.9, 0.7, 3.3], "r²SCAN+rVV10": [2.31, 2.31, -6.8, -2.5, 0.5], "optB88-vdW": [1.79, 1.79, -1.3, 2.1, 4.4], "RPBE": [0.69, 0.69, 10.5, 11.8, 12.7], "log10_prefactor": 17.8}, {"step": "W* → W(s)", "reaction_energy_eV": {"rev-vdW-DF2": -1.3, "r²SCAN+rVV10": -1.36, "optB88-vdW": -1.22, "RPBE": -1.2}}]}, {"dose": "(CH3)2NNH2", "sum": "4/3 (CH3)2NNH2(g) + 8 C2* → 4/3 CH3NCH2(g) + 4 CCHCC* + 2/3 N2(g)", "steps": [{"step": "(CH3)2NNH2(g) → (CH3)2NNH2*", "times": "4/3", "rev-vdW-DF2": [-1.88, 0.0, 5.0, 5.0, 4.9], "r²SCAN+rVV10": [-2.13, 0.0, 5.0, 5.0, 4.9], "optB88-vdW": [-1.88, 0.0, 5.0, 5.0, 4.9], "RPBE": [-0.72, 0.0, 5.0, 5.0, 4.9]}, {"step": "(CH3)2NNH2* → N(CH3)2* + NH2*", "times": "4/3", "rev-vdW-DF2": [-2.38, 0.29, 11.0, 11.4, 11.7], "r²SCAN+rVV10": [-2.5, 0.4, 9.8, 10.5, 10.9], "optB88-vdW": [-2.4, 0.25, 11.4, 11.8, 12.0], "RPBE": [-2.28, 0.3, 10.9, 11.3, 11.7], "bonds_at_the_saddle": "N–N 1.83 Å", "log10_prefactor": 14.0}, {"step": "N(CH3)2* → CH3NCH2* + H*", "times": "4/3", "rev-vdW-DF2": [-0.93, 0.49, 8.7, 9.4, 9.9], "r²SCAN+rVV10": [-1.16, 0.49, 8.6, 9.3, 9.8], "optB88-vdW": [-0.8, 0.57, 7.8, 8.7, 9.3], "RPBE": [-0.86, 0.54, 8.1, 8.9, 9.5], "bonds_at_the_saddle": "C–H 1.47 Å", "log10_prefactor": 13.7}, {"step": "CH3NCH2* → CH3NCH2(g)", "times": "4/3", "rev-vdW-DF2": [2.82, 2.82, -11.9, -6.8, -3.1], "r²SCAN+rVV10": [3.19, 3.19, -15.8, -9.9, -5.9], "optB88-vdW": [2.71, 2.71, -10.7, -5.8, -2.3], "RPBE": [1.78, 1.78, -0.8, 2.4, 4.7], "log10_prefactor": 18.1}, {"step": "NH2* → NH* + H*", "times": "4/3", "rev-vdW-DF2": [-0.98, 0.58, 9.0, 9.8, 10.3], "r²SCAN+rVV10": [-1.17, 0.51, 9.7, 10.3, 10.8], "optB88-vdW": [-0.92, 0.66, 8.1, 9.0, 9.7], "RPBE": [-0.89, 0.66, 8.2, 9.1, 9.7], "bonds_at_the_saddle": "N–H 1.23 Å", "log10_prefactor": 14.8}, {"step": "NH* → H* + N*", "times": "4/3", "rev-vdW-DF2": [-0.22, 1.24, 1.7, 3.7, 5.2], "r²SCAN+rVV10": [-0.34, 1.28, 1.3, 3.4, 4.9], "optB88-vdW": [-0.2, 1.29, 1.2, 3.3, 4.8], "RPBE": [-0.24, 1.24, 1.7, 3.7, 5.2], "bonds_at_the_saddle": "N–H 1.36 Å", "log10_prefactor": 14.7}, {"step": "C2* + H* → CHC*", "times": "4", "rev-vdW-DF2": [0.15, 1.16, 1.2, 3.4, 4.9], "r²SCAN+rVV10": [0.28, 1.31, -0.4, 2.0, 3.7], "optB88-vdW": [0.13, 1.17, 1.1, 3.3, 4.8], "RPBE": [0.12, 1.2, 0.8, 3.0, 4.6], "bonds_at_the_saddle": "C–H 1.61 Å", "log10_prefactor": 13.6}, {"step": "CHC* + C2* → CCHCC*", "times": "4", "rev-vdW-DF2": [1.31, 1.57, -3.6, -0.7, 1.4], "r²SCAN+rVV10": [1.62, 1.78, -5.8, -2.5, -0.2], "optB88-vdW": [1.29, 1.6, -3.9, -0.9, 1.2], "RPBE": [1.33, 1.66, -4.5, -1.4, 0.7], "bonds_at_the_saddle": "C–C 1.80 Å", "log10_prefactor": 13.1}, {"step": "2 N* → N2*", "times": "2/3", "rev-vdW-DF2": [2.17, 2.52, -13.3, -8.6, -5.3], "r²SCAN+rVV10": [2.31, 2.74, -15.6, -10.6, -7.0], "optB88-vdW": [2.24, 2.54, -13.4, -8.8, -5.5], "RPBE": [2.15, 2.49, -12.9, -8.3, -5.1], "bonds_at_the_saddle": "N–N 1.79 Å", "log10_prefactor": 13.5}, {"step": "N2* → N2(g)", "times": "2/3", "rev-vdW-DF2": [1.7, 1.7, -1.6, 1.5, 3.6], "r²SCAN+rVV10": [2.02, 2.02, -5.1, -1.4, 1.2], "optB88-vdW": [1.55, 1.55, 0.0, 2.8, 4.8], "RPBE": [0.9, 0.9, 6.9, 8.5, 9.7], "log10_prefactor": 16.4}]}]}, "competing_reactions": {"fastest_steps_of_each_reactant_and_ligand": {"WH2Cp2*": [{"step": "WH2Cp2* → WHCp2* + H*", "values": "as above"}, {"step": "WH2Cp2* → WH2(Cp)* + (Cp)*", "rev-vdW-DF2": [-0.29, 0.46, 8.0, 8.8, 9.4], "r²SCAN+rVV10": [-0.49, 0.41, 8.6, 9.4, 9.8], "optB88-vdW": [-0.3, 0.52, 7.5, 8.4, 9.0], "RPBE": [-0.63, 0.4, 8.7, 9.4, 9.9], "bonds_at_the_saddle": "W–C 2.75 Å", "log10_prefactor": 12.9}, {"step": "WH2Cp2* → WH2(cyclo[CCHCHCHCH])(Cp)* + H*", "rev-vdW-DF2": [-0.81, 0.75, 6.8, 8.0, 8.8], "r²SCAN+rVV10": [-0.9, 0.83, 6.0, 7.3, 8.3], "optB88-vdW": [-0.81, 0.79, 6.4, 7.7, 8.6], "RPBE": [-0.84, 0.8, 6.3, 7.6, 8.5], "bonds_at_the_saddle": "C–H 1.69 Å", "log10_prefactor": 14.6}, {"step": "WH2Cp2* → WH2Cp2(g)", "rev-vdW-DF2": [5.02, 5.02, -36.2, -26.7, -20.1], "r²SCAN+rVV10": [5.53, 5.53, -41.6, -31.2, -24.0], "optB88-vdW": [4.8, 4.8, -33.9, -24.9, -18.5], "RPBE": [2.82, 2.82, -12.7, -7.4, -3.7], "log10_prefactor": 17.4}], "(CH3)2NNH2*": [{"step": "(CH3)2NNH2* → N(CH3)2* + NH2*", "values": "as above"}, {"step": "(CH3)2NNH2* → CH3N(CH2)NH2* + H*", "rev-vdW-DF2": [-0.87, 0.47, 8.9, 9.5, 9.9], "r²SCAN+rVV10": [-1.06, 0.46, 9.0, 9.6, 10.0], "optB88-vdW": [-0.75, 0.57, 7.8, 8.6, 9.2], "RPBE": [-0.69, 0.59, 7.5, 8.4, 9.0], "bonds_at_the_saddle": "C–H 1.41 Å", "log10_prefactor": 13.6}, {"step": "(CH3)2NNH2* → (CH3)2NNH2(g)", "rev-vdW-DF2": [1.88, 1.88, -1.2, 2.1, 4.4], "r²SCAN+rVV10": [2.13, 2.13, -3.8, -0.1, 2.5], "optB88-vdW": [1.88, 1.88, -1.2, 2.1, 4.4], "RPBE": [0.72, 0.72, 11.2, 12.3, 13.1], "log10_prefactor": 18.7}], "(Cp)*": [{"step": "(Cp)* → CHCHCHCHCH*", "rev-vdW-DF2": [-0.74, 0.48, 8.3, 9.1, 9.6], "r²SCAN+rVV10": [-0.9, 0.47, 8.3, 9.1, 9.6], "optB88-vdW": [-0.66, 0.5, 8.0, 8.9, 9.5], "RPBE": [-0.61, 0.5, 8.0, 8.8, 9.4], "bonds_at_the_saddle": "C–C 1.98 Å", "log10_prefactor": 13.2}, {"step": "(Cp)* → cyclo[CCHCHCHCH]* + H*", "rev-vdW-DF2": [-0.29, 0.91, 5.3, 6.8, 7.8], "r²SCAN+rVV10": [-0.45, 0.95, 4.9, 6.5, 7.5], "optB88-vdW": [-0.25, 0.95, 4.9, 6.5, 7.5], "RPBE": [-0.27, 0.94, 5.1, 6.6, 7.6], "bonds_at_the_saddle": "C–H 1.63 Å", "log10_prefactor": 14.8}]}, "the_precursor_alone": {"about": "One dose and purge of the precursor on the clean face at 400 °C, in rev-vdW-DF2's simulation.", "gases_given_off_less_taken_up_per_nm2": {"H2(g)": 8.4, "WH2Cp2(g)": -1.6, "C2H2(g)": 0.051}, "left_on_each_nm2": {"C2*": 4.7, "CCHCC*": 1.3, "CHCCHCHC*": 0.13}, "one_of_its_routes": "WH2Cp2(g) → W(s) + 2 CCHCC* + 5 H2(g) + C2*", "steps": [{"step": "WH2Cp2(g) → WH2Cp2*", "values": "as above"}, {"step": "WH2Cp2* → WHCp2* + H*", "values": "as above"}, {"step": "WHCp2* → WCp2* + H*", "rev-vdW-DF2": [-0.19, 0.14, 12.1, 12.2, 12.4], "r²SCAN+rVV10": [-0.31, 0.14, 12.1, 12.3, 12.4], "optB88-vdW": [-0.13, 0.18, 11.6, 11.9, 12.0], "RPBE": [-0.13, 0.25, 11.0, 11.3, 11.6], "bonds_at_the_saddle": "W–H 2.36 Å", "log10_prefactor": 13.5}, {"step": "WCp2* → W(cyclo[CCHCHCHCH])(Cp)* + H*", "rev-vdW-DF2": [-0.73, 0.35, 10.6, 11.0, 11.3], "r²SCAN+rVV10": [-0.8, 0.35, 10.6, 11.0, 11.3], "optB88-vdW": [-0.79, 0.42, 9.8, 10.4, 10.8], "RPBE": [-0.84, 0.43, 9.7, 10.3, 10.7], "bonds_at_the_saddle": "C–H 1.53 Å", "log10_prefactor": 14.1}, {"step": "W(cyclo[CCHCHCHCH])(Cp)* → W(Cp)* + cyclo[CCHCHCHCH]*", "rev-vdW-DF2": [0.56, 0.95, 3.0, 4.7, 6.0], "r²SCAN+rVV10": [0.37, 1.03, 2.1, 4.0, 5.3], "optB88-vdW": [0.55, 0.93, 3.2, 4.9, 6.1], "RPBE": [0.27, 0.86, 3.9, 5.5, 6.6], "bonds_at_the_saddle": "W–C 3.32 Å", "log10_prefactor": 13.1}, {"step": "W(Cp)* → W* + (Cp)*", "values": "as above"}, {"step": "(Cp)* → CHCHCHCHCH*", "values": "as above"}, {"step": "cyclo[CCHCHCHCH]* → CHCHCHCHC*", "rev-vdW-DF2": [-1.03, 0.41, 9.3, 10.0, 10.5], "r²SCAN+rVV10": [-1.13, 0.45, 8.9, 9.7, 10.2], "optB88-vdW": [-1.03, 0.42, 9.2, 9.9, 10.4], "RPBE": [-1.02, 0.42, 9.2, 9.9, 10.4], "bonds_at_the_saddle": "C–C 1.94 Å", "log10_prefactor": 13.6}, {"step": "CHCHCHCHCH* → CHCHCHCHC* + H*", "rev-vdW-DF2": [-0.57, 0.38, 9.8, 10.5, 10.9], "r²SCAN+rVV10": [-0.68, 0.43, 9.3, 10.1, 10.6], "optB88-vdW": [-0.63, 0.35, 10.2, 10.8, 11.2], "RPBE": [-0.68, 0.33, 10.4, 10.9, 11.3], "bonds_at_the_saddle": "C–H 1.54 Å", "log10_prefactor": 13.8}, {"step": "CHCHCHCHC* → CHCCHCHC* + H*", "times": "2", "rev-vdW-DF2": [-0.84, 0.3, 10.7, 11.1, 11.3], "r²SCAN+rVV10": [-1.01, 0.26, 11.1, 11.4, 11.6], "optB88-vdW": [-0.77, 0.37, 9.9, 10.4, 10.8], "RPBE": [-0.81, 0.38, 9.8, 10.3, 10.7], "bonds_at_the_saddle": "C–H 1.42 Å", "log10_prefactor": 13.7}, {"step": "CHCCHCHC* → CCHCHC* + CH*", "times": "2", "rev-vdW-DF2": [-0.34, 0.93, 4.2, 5.8, 7.0], "r²SCAN+rVV10": [-0.53, 0.94, 4.1, 5.8, 6.9], "optB88-vdW": [-0.33, 0.95, 4.0, 5.7, 6.9], "RPBE": [-0.42, 0.95, 4.0, 5.7, 6.9], "bonds_at_the_saddle": "C–C 2.03 Å", "log10_prefactor": 14.0}, {"step": "CCHCHC* → CCHCC* + H*", "times": "2", "rev-vdW-DF2": [-0.03, 0.98, 3.6, 5.2, 6.4], "r²SCAN+rVV10": [-0.11, 1.03, 3.1, 4.8, 6.0], "optB88-vdW": [0.05, 1.07, 2.7, 4.5, 5.7], "RPBE": [0.05, 1.08, 2.6, 4.4, 5.6], "bonds_at_the_saddle": "C–H 1.41 Å", "log10_prefactor": 13.9}, {"step": "CH* → C* + H*", "times": "2", "rev-vdW-DF2": [0.11, 1.28, 0.6, 2.8, 4.4], "r²SCAN+rVV10": [0.01, 1.27, 0.7, 2.9, 4.4], "optB88-vdW": [0.17, 1.33, 0.1, 2.3, 4.0], "RPBE": [0.25, 1.32, 0.2, 2.5, 4.1], "bonds_at_the_saddle": "C–H 1.58 Å", "log10_prefactor": 14.1}, {"step": "2 C* → C2*", "rev-vdW-DF2": [-0.17, 1.71, -4.8, -1.7, 0.5], "r²SCAN+rVV10": [-0.07, 1.87, -6.5, -3.1, -0.7], "optB88-vdW": [-0.24, 1.65, -4.1, -1.1, 1.0], "RPBE": [-0.37, 1.5, -2.5, 0.2, 2.2], "bonds_at_the_saddle": "C–C 2.04 Å", "log10_prefactor": 13.4}, {"step": "2 H* → H2*", "times": "5", "rev-vdW-DF2": [1.03, 1.07, 2.5, 4.6, 6.0], "r²SCAN+rVV10": [1.21, 1.23, 0.6, 3.0, 4.8], "optB88-vdW": [1.0, 1.05, 2.8, 4.7, 6.1], "RPBE": [1.01, 1.06, 2.7, 4.7, 6.1], "bonds_at_the_saddle": "H–H 1.05 Å", "log10_prefactor": 14.0}, {"step": "H2* → H2(g)", "times": "5", "rev-vdW-DF2": [0.43, 0.43, 10.3, 11.0, 11.5], "r²SCAN+rVV10": [0.58, 0.58, 8.8, 9.7, 10.4], "optB88-vdW": [0.37, 0.37, 11.0, 11.5, 11.9], "RPBE": [0.25, 0.25, 12.2, 12.6, 12.8], "log10_prefactor": 14.8}, {"step": "W* → W(s)", "values": "as above"}]}, "by_thermodynamics": {"about": "Each reactant's most favourable overall reaction by itself or with the film, whatever its rate, among the calculated solids and this network's gases, by rev-vdW-DF2's free energy at 300 °C.", "WH2Cp2": {"reaction": "9 W(s) + WH2Cp2(g) → 10 WC(s) + 6 H2(g)", "electronic energy, and free energy at 200, 300 and 400 °C with each gas at 1 bar, in eV": {"rev-vdW-DF2": [-6.65, -10.3, -10.79, -11.28], "r²SCAN+rVV10": [-6.09, -9.73, -10.22, -10.72], "optB88-vdW": [-6.27, -9.92, -10.41, -10.9], "RPBE": [-3.11, -6.76, -7.25, -7.74]}, "agreement": "The functionals agree on the sign at 300 °C, where they differ by up to 3.54 eV, or 37% of its mean size."}, "(CH3)2NNH2": {"reaction": "6 W(s) + (CH3)2NNH2(g) → 2 W2N(s) + 2 WC(s) + 4 H2(g)", "electronic energy, and free energy at 200, 300 and 400 °C with each gas at 1 bar, in eV": {"rev-vdW-DF2": [-2.21, -4.57, -4.87, -5.18], "r²SCAN+rVV10": [-1.81, -4.17, -4.48, -4.78], "optB88-vdW": [-2.28, -4.64, -4.94, -5.25], "RPBE": [-0.41, -2.77, -3.07, -3.38]}, "agreement": "The functionals agree on the sign at 300 °C, where they differ by up to 1.87 eV, or 43% of its mean size."}}, "decomposition_in_the_gas": {"method": "Single points in Gaussian bases in our DFT code, on PBE0-D3(BJ) structures, for the single steps that a search with the learned potential OrbMol-v2 found likeliest. Saddles have transition-state theory's rates, and bonds that break without one a ceiling, from rejoining at every collision. The rates are for 10 Pa of the vapour in 100 Pa of N2, and are forward ones alone, so less is lost where the products rejoin. Surfaces, chains and routes of several steps aren't counted, and can be far faster. Against 5 measured rates of silanes' and aluminium alkyls' eliminations at high pressure, the rates were off by a mean factor of 18.1 in ωB97M-V, 19.8 in PBE0-D3(BJ) and 86.0 in r²SCAN-D4. As free-energy barriers, in ωB97M-V, 8 differences between them of over 0.2 eV (0.68 on average) were 29% off, and 100% had the right sign. So ωB97M-V missed our pass mark (tenfold, with differences under 50% off and 85% right in sign). No transition metal's rate was checked, nor the slowing at low pressure. These rates aren't in the simulation.", "WH2Cp2": {"fastest_at_400_°C": "WH2Cp2 → WCp2 + H2", "doubts": ["Some of these results are doubtful; see the notes after them."], "log10 of a ceiling on the calculated channels' forward rate per second at 200, 300 and 400 °C": {"ωB97M-V": [0.0, 3.2, 5.3], "PBE0-D3(BJ)": [-0.8, 2.5, 4.8], "r²SCAN-D4": [-0.6, 2.7, 5.0], "ωB97M(2)": [-3.0, 0.8, 3.4], "CCSD(T)": [-1.4, 2.0, 4.4]}, "notes_on_the_results": {"doubts": ["The fastest channel, WH2Cp2 → WCp2 + H2, needs a change of spin, so its real rate may be lower by many powers of ten."]}}, "(CH3)2NNH2": {"fastest_at_400_°C": "(CH3)2NNH2 → N(CH3)2 + NH2", "log10 of a ceiling on the calculated channels' forward rate per second at 200, 300 and 400 °C": {"ωB97M-V": [-9.6, -4.9, -1.7], "PBE0-D3(BJ)": [-8.5, -4.0, -1.1], "r²SCAN-D4": [-6.3, -2.5, 0.1], "ωB97M(2)": [-10.2, -5.3, -2.0], "CCSD(T)": [-9.4, -4.7, -1.6]}}}}, "simulated_growth": {"about": "Simulated every 25 °C. Growth is the metal's atoms a nm² in the last cycle, and counts from 0.15. It's unlimited, as in chemical vapour deposition, if it's over 30 or if a dose of the precursor by itself still deposits over a quarter as much after 200 to 1,900 s of it, on the shared steps, which lack any traps or routes that this cycle's add. That deposit may then still be changing, by tenfold or more. What one reactant deposits otherwise is named at about that share, and etching is a net loss of the metal. Such rates assume an endless supply of gas. Self-limited growth needn't be saturated, since the cycle may clear the residues that stop a reactant by itself. A window is where growth is self-limited, the metal's share of the deposit is within 9 at.% of the film's, the precursor doesn't go on depositing with its residues, and no foreign solid is named. One is named only if it's favoured at the end of every dose (in unlimited growth, of the precursor's), among the elements and the incomplete set of compounds, nearly all binary, that were calculated. The face also has to hold over one atom a nm² of each of its foreign elements, even if only in whole ligands, so a solid may be favoured within a window too. Of several, the one that gains most for each of its atoms is named, though another may be more stable. All four functionals put every checked deposition from a halide, a carbonyl or RuO4 too far uphill, by about half of its enthalpy's mean size, so a lack of growth, or etching, may be false even where they agree.", "doubt": "As the precursor lands, a ligand already lets go of much of its hold on the metal, so its binding includes that, and its first barriers aren't those of the whole molecule. Whether a search finds such a form is partly chance, and can make similar precursors' binding differ by over 2 eV. The precursor's carbon has no sink in the model's main runs, so any that stays shuts the face, and limits the growth by assumption. A lack of deposition by the precursor alone, or a window's upper end, is therefore no sign that it's stable. In the other limit, if its carbon can also become graphite with no barrier, which may be too easy, the precursor alone first goes on depositing at 150 °C in rev-vdW-DF2. Only bare C atoms and chains become graphite, so any other fragments can jam the face, and delay that by over 100 K.", "rev-vdW-DF2": {"outcomes": {"50 to 650 °C": "no growth of W, with solid C favoured"}, "°C": [100, 150, 200, 250, 300, 350, 400], "W in a cycle": [0, 0, 0, 0, 0, 0, 0], "W from the precursor alone, with no sink for its carbon": [0, 0, 0, 0, 0, 0, 0], "W from the precursor alone, if its residues can form solids, and its carbon graphite, with no barrier": [0, 0.72, 2.1, 7.6, 89, 930, 7000], "C left in broken ligands by its first dose": [18, 18, 18, 17, 17, 16, 15], "at_400_°C_where_the_cycles_give_no_growth": {"left_on_each_nm2": {"C2*": 5.1, "CCHCC*": 1.2}}}, "r²SCAN+rVV10": {"outcomes": {"50 to 650 °C": "no growth of W, with solid C favoured"}, "°C": [100, 150, 200, 250, 300, 350, 400], "W in a cycle": [0, 0, 0, 0, 0, 0, 0], "W from the precursor alone, with no sink for its carbon": [0, 0, 0, 0, 0, 0, 0], "W from the precursor alone, if its residues can form solids, and its carbon graphite, with no barrier": [0, 0.017, 1.6, 3.0, 22, 220, 1900], "C left in broken ligands by its first dose": [15, 18, 18, 18, 17, 16, 16], "at_400_°C_where_the_cycles_give_no_growth": {"left_on_each_nm2": {"C2*": 6.1, "CCHCC*": 0.59}}}, "optB88-vdW": {"outcomes": {"50 to 650 °C": "no growth of W, with solid C favoured"}, "°C": [100, 150, 200, 250, 300, 350, 400], "W in a cycle": [0, 0, 0, 0, 0, 0, 0], "W from the precursor alone, with no sink for its carbon": [0, 0, 0, 0, 0, 0, 0], "W from the precursor alone, if its residues can form solids, and its carbon graphite, with no barrier": [0, 0.89, 2.0, 6.6, 82, 880, 6200], "C left in broken ligands by its first dose": [18, 18, 18, 17, 17, 16, 16], "at_400_°C_where_the_cycles_give_no_growth": {"left_on_each_nm2": {"C2*": 4.6, "CCHCC*": 1.5}}}, "RPBE": {"outcomes": {"50 to 650 °C": "no growth of W, with solid C favoured"}, "°C": [100, 150, 200, 250, 300, 350, 400], "W in a cycle": [0, 0, 0, 0, 0, 0, 0], "W from the precursor alone, with no sink for its carbon": [0, 0, 0, 0, 0, 0, 0], "W from the precursor alone, if its residues can form solids, and its carbon graphite, with no barrier": [0.15, 2.3, 26, 450, 5000, 37000, 100000], "C left in broken ligands by its first dose": [18, 18, 17, 16, 15, 14, 14], "at_400_°C_where_the_cycles_give_no_growth": {"left_on_each_nm2": {"C2*": 7.0, "N*": 0.052}, "most_limiting_step": "The face is still slowly filling with C, of which the doses remove less than they bring."}}, "rev-vdW-DF2, if every adsorbate crowds every other": {"50 to 75 °C": "no growth of W, with solid WC favoured", "100 to 650 °C": "no growth of W, with solid C favoured"}}, "one_simulated_cycle": {"about": "Cycle 100 of rev-vdW-DF2's simulation at 400 °C, on each nm². Only the largest amounts are given.", "doses": [{"dose": "WH2Cp2", "gases_given_off_less_taken_up": {}, "left_after_its_purge": {"C2*": 5.1, "CCHCC*": 1.2}}, {"dose": "(CH3)2NNH2", "gases_given_off_less_taken_up": {}, "left_after_its_purge": {"C2*": 5.1, "CCHCC*": 1.2}}]}, "simulated_window_up_to_400_°C": {"rev-vdW-DF2": "none", "r²SCAN+rVV10": "none", "optB88-vdW": "none", "RPBE": "none", "agreement": "No functional has one.", "rev-vdW-DF2, if every adsorbate crowds every other": "none", "rev-vdW-DF2, if the steps whose tops weren't found have no barrier": "none"}}